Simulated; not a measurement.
{"series": "Knocking atoms off Si(111), with one H on each top Si atom, then modified (H replaced by I: 3 in the cell, or 2.6 per nm²), along the normal", "what_changes": "the kicked atoms", "about": "These values are gathered from the members' own records, and the series may have further members that aren't given here. A pair of members is compared in the methods that have both. The methods disagree on it if two put it in opposite orders, each by more than any stated margin, and it's otherwise too close to tell if one is within that margin. Signs are counted likewise. A percentage is null where the mean size is within the margin. Agreement between methods doesn't show that they're right.", "quantities": [{"quantity": "the least kick that takes it off, in eV", "methods_and_checks": ["Molecular dynamics in r²SCAN in VASP, on few k-points, with each threshold found to within 3%. Where surfaces are compared, each has one site, chosen for its few bonds to the host, and beside a foreign atom if any is. It needn't be the easiest site. A group's atoms all get the same velocity, and the threshold for a recoil of just one of them could be quite different. A sample was searched again in other functionals. Three thresholds in r²SCAN were checked against electron-beam damage. A threshold's largest part is the energy to free an atom, which was checked by 24 elements' cohesive energies, without zero-point or spin–orbit terms. In r²SCAN those are a mean of 0.36 eV (6%) off, and the differences between elements 0.51 eV (25%), of which 94% have the right sign. The three thresholds meet the marks that were set beforehand, but those differences miss theirs, of 20%, so a comparison between elemental solids is rough."], "members": [{"member": "I from atom 65, with 1 bond to Si", "r²SCAN": 4.13}, {"member": "SiI from atom 56, with 3 bonds to Si", "note": "Si leaves. A weaker kick tears the group apart, so this doesn't show how strongly its leading atom is held. Its own record lists doubts.", "r²SCAN": 28.4}]}, {"quantity": "the frozen removal energy, in eV", "methods_and_checks": ["In VASP, on few k-points. The energy to take the kicked atoms far away with every atom frozen, theirs and the slab's, as single points on the r²SCAN structure. The slab and the free atoms are each neutral, and each the lowest that a few starting spins led to. The other methods start from r²SCAN's electronic states, and only rVV10 has long-range dispersion. Nothing relaxes, so it's more than a desorption energy. It can't be measured."], "members": [{"member": "I from atom 65, with 1 bond to Si", "r²SCAN": 3.09, "r²SCAN+rVV10": 3.27, "PBEsol": 3.33, "RPBE": 2.76, "HSE06": 3.07}, {"member": "SiI from atom 56, with 3 bonds to Si", "note": "Its own record lists doubts.", "r²SCAN": 6.32, "r²SCAN+rVV10": 6.62, "PBEsol": 6.17, "RPBE": 5.31, "HSE06": 6.44}], "agreement": {"margin": 0.1, "all methods": {"on_each_member's_sign": {"agree": 2, "disagree": 0}, "on_each_pair's_order": {"agree": 1, "disagree": 0}}, "r²SCAN+rVV10 against r²SCAN": {"on_each_member's_sign": {"agree": 2, "disagree": 0}, "on_each_pair's_order": {"agree": 1, "disagree": 0}, "mean_difference": 0.24, "mean_absolute_difference_as_percent_of_the_mean_size": 5.1, "mean_absolute_difference_in_changes_between_members_as_percent_of_their_mean_size": 3.7}, "PBEsol against r²SCAN": {"on_each_member's_sign": {"agree": 2, "disagree": 0}, "on_each_pair's_order": {"agree": 1, "disagree": 0}, "mean_difference": 0.045, "mean_absolute_difference_as_percent_of_the_mean_size": 4.1, "mean_absolute_difference_in_changes_between_members_as_percent_of_their_mean_size": 12.1}, "RPBE against r²SCAN": {"on_each_member's_sign": {"agree": 2, "disagree": 0}, "on_each_pair's_order": {"agree": 1, "disagree": 0}, "mean_difference": -0.67, "mean_absolute_difference_as_percent_of_the_mean_size": 14.2, "mean_absolute_difference_in_changes_between_members_as_percent_of_their_mean_size": 21.1}, "HSE06 against r²SCAN": {"on_each_member's_sign": {"agree": 2, "disagree": 0}, "on_each_pair's_order": {"agree": 1, "disagree": 0}, "mean_difference": 0.05, "mean_absolute_difference_as_percent_of_the_mean_size": 1.5, "mean_absolute_difference_in_changes_between_members_as_percent_of_their_mean_size": 4.3}}}]}